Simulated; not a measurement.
{"formula": "ZnO", "space_group": "P6_3mc", "property": "electric field gradients and quadrupole couplings", "method": {"name": "r²SCAN", "program": "dft", "known_error": "In our tests on 74 crystals, 83 quadrupole couplings of various elements lay typically 10% from the measured ones, and within 25% four times in five, though small ones can be far off."}, "notes": ["The gradients are for atoms at rest. Vzz is the tensor's principal value of largest size. A coupling is the size of eQVzz/h, for the isotope's tabulated quadrupole moment Q (Stone, IAEA, INDC(NDS)-0833, 2021).", "The remaining notes are on the crystal's structure and ground state.", "The gap of an oxide of Zn, Cd, In or tetravalent Sn in r²SCAN is often half the real one."], "values": {"sites": {"Zn": {"Vzz_1e21_V_per_m2": 0.5, "asymmetry": 0.0, "Vzz_axis": "along c (towards a neighbouring O)", "isotope": "67Zn", "quadrupole_coupling_size_MHz": 1.48, "highest_NQR_line_MHz": 0.445}, "O": {"Vzz_1e21_V_per_m2": -0.154, "asymmetry": 0.0, "isotope": "17O", "quadrupole_coupling_size_MHz": 0.096, "highest_NQR_line_MHz": 0.029}}}, "structure": {"cell": {"a": 3.236, "c": 5.21}, "sites": [["Zn", "2b", "1/3", "2/3", 0], ["O", "2b", "1/3", "2/3", 0.3798]], "relaxed_in": "r²SCAN", "starting_structure": "a measured one from the Crystallography Open Database"}, "measured": ["The measured quadrupole coupling of its Zn atoms is 2.406 MHz, for ⁶⁷Zn, at 296 K, by nuclear magnetic resonance, on a single crystal (Bastow and Stuart, Physica Status Solidi (b), 1988)."], "ground_state": {"method": "r²SCAN", "program": "dft", "energy_above_hull_meV_per_atom": 0, "magnetic_order": "none"}, "run_times": {"this_property": ["r²SCAN single point with electric field gradients (4 atoms, 1,008 k-points): 2 s on 4 vCPUs (AMD EPYC)."]}}